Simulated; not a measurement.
{"formula": "YInSe3", "space_group": "R3m", "property": "refractive index and optical absorption", "method": {"name": "r²SCAN+rVV10 by independent particles, moved to HSE06's gap, without excitons, local fields, phonons or spin–orbit coupling", "program": "dft", "known_error": "In our tests on 54 crystals with direct gaps over 1.2 eV, it missed the refractive index measured below the gap by 3% on average, while Abbe numbers were about a quarter too high, and absorption near the edge was often only half the measured."}, "notes": ["Local fields would lower the index and the absorption most for light polarised perpendicular to its layers. In our tests on four layered semiconductors, that index less the one within the layers was 0.2 to 0.6 too high, so a large birefringence may be half the real one, and a small one many times too small or of the wrong sign.", "The onsets share the error of HSE06's gap. In our tests on 150 semiconductors to which it gave 1 to 4 eV, HSE06 missed the measured gap by 0.3 eV on average, and was up to about 1 eV too narrow in ionic ones."], "caution": "Some of these results are doubtful; see the notes after them.", "values": {"refractive_index_at_long_wavelengths": 2.63, "electronic_permittivity": 6.91, "refractive_index_at_589_nm": 2.9, "refractive_index_at_589_nm_by_polarisation": {"across c": 2.83, "along c": 3.03}, "birefringence_at_long_wavelengths": 0.098, "birefringence_at_589_nm": 0.194, "abbe_number": null, "onset_of_direct_absorption_at_1_per_μm_eV": 1.66, "onset_above_band_gap_eV": 0.17, "onset_of_direct_absorption_at_10_per_μm_eV": 2.84, "direct_absorption_at_589_nm_per_μm": 3.0, "efficiency_of_an_ideal_solar_cell_0.5_μm_thick_by_direct_absorption_percent": 26.4}, "structure": {"cell": {"a": 4.138, "c": 28.933}, "sites": [["Y", "3a", 0, 0, 0], ["In", "3a", 0, 0, 0.1876], ["Se", "3a", 0, 0, 0.2752], ["Se", "3a", 0, 0, 0.4822], ["Se", "3a", 0, 0, 0.7157]], "relaxed_in": "r²SCAN+rVV10", "starting_structure": "a calculated one from the Open Quantum Materials Database"}, "ground_state": {"method": "r²SCAN+rVV10", "program": "dft", "energy_above_hull_meV_per_atom": 26, "magnetic_order": "none"}, "notes_on_the_results": {"notes": ["Every transition is moved up by 0.42 eV, which makes the least direct gap 1.49 eV, as in HSE06. That is also its band gap.", "The transition across r²SCAN+rVV10's least direct gap, at Γ, is weak: its Kane energy 2|p|²/m is 0.88 eV, as a mean over polarisations (1.3 across c and 0.00 along c). That is summed over the 2 transitions within about 0.03 eV of the lowest. The first transition at that point whose mean Kane energy is 1 eV or more lies 0.16 eV higher.", "The polarisations' onsets lie close together: their spread, from where one reaches 1 per μm to where all do, is 0.04 eV.", "Up to 8 eV, the mean ε₂, smoothed, has peaks of 5.8 at 3.6 eV, 8.9 at 4.2 eV, 8.9 at 4.8 eV and 10 at 6.4 eV.", "Light of 589 nm lies above the direct gap, so the index there is the real part of a complex one, which we haven't tested and which can change fast with the wavelength. The mean index rises by 0.1978 from 656 to 486 nm, for an Abbe number of 9.6, which doesn't count, since the crystal absorbs at or near those wavelengths.", "Sunlight (AM1.5G) offers 29.4 mA/cm² above the band gap of 1.49 eV, of which a film 500 nm thick on a mirror, with no reflection at its front, absorbs 24.2. With only the radiative loss of a perfect absorber with that gap, a film's efficiency would be 26.4%.", "Spin–orbit coupling, which is left out, narrows the least direct gap by 0.15 eV, and may move the onsets by as much.", "The remaining notes are on the crystal's structure and ground state.", "At its size, the gap in r²SCAN+rVV10 is typically 20 to 40% too narrow, by our tests, and can be under half the real one."]}, "run_times": {"this_property": ["HSE06 single point with band energies (5 atoms, 121 k-points, bands at 1 k-point): 33 s on 16 vCPUs (AMD EPYC).", "r²SCAN+rVV10 single point with independent-particle optics, 2 runs (5 atoms, 121 k-points): 16 s (1 k-point for the optics, 14 empty bands) and 92 s (31 empty bands) on 4 vCPUs (AMD EPYC).", "Together these used 16 vCPU-minutes."]}}